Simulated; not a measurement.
{"formula": "RhO(SO4)", "space_group": "C2/c", "property": "electric field gradients and quadrupole couplings", "method": {"name": "r²SCAN", "program": "dft", "known_error": "In our tests on 74 crystals, none a known magnet or with a U, 83 quadrupole couplings lay typically 10% from the measured ones, but small ones can be far off, and in four salts with nearly degenerate d orbitals Fe's Mössbauer splittings were mostly 1.6 to 3 times too large."}, "notes": ["The gradients are for atoms at rest. Vzz is the tensor's principal value of largest size. A coupling is the size of eQVzz/h, for the isotope's tabulated quadrupole moment Q (Stone, IAEA, INDC(NDS)-0833, 2021). A site's number counts its element's sites in the structure's order.", "The gradients are those of the magnetic state, whose order, uneven filling of the orbitals or slight distortion can give a site a gradient or an asymmetry that the structure's symmetry forbids. Where it makes a site's atoms differ, the largest is given. An NQR line leaves out the hyperfine field of that order, which would split it.", "The remaining notes are on the crystal's structure and ground state.", "Without a U, r²SCAN can turn an insulating oxide or halide with moments into a metal.", "r²SCAN can give a metal moments that are too large, or that the real one lacks, and can choose the wrong order."], "caution": "Some of these results are doubtful; see the notes after them.", "values": {"sites": {"Rh": {"Vzz_1e21_V_per_m2": -17.0, "asymmetry": 0.59}, "S": {"Vzz_1e21_V_per_m2": -1.05, "asymmetry": 0.54, "isotope": "33S", "quadrupole_coupling_size_MHz": 1.76, "highest_NQR_line_MHz": 0.923}, "O1": {"Vzz_1e21_V_per_m2": -6.8, "asymmetry": 0.95, "Vzz_axis": "along b", "isotope": "17O", "quadrupole_coupling_size_MHz": 4.21, "highest_NQR_line_MHz": 1.12}, "O2": {"Vzz_1e21_V_per_m2": 15.2, "asymmetry": 0.35, "Vzz_axis": "towards a neighbouring S", "isotope": "17O", "quadrupole_coupling_size_MHz": 9.4, "highest_NQR_line_MHz": 2.76}, "O3": {"Vzz_1e21_V_per_m2": 15.5, "asymmetry": 0.41, "Vzz_axis": "towards a neighbouring S", "isotope": "17O", "quadrupole_coupling_size_MHz": 9.62, "highest_NQR_line_MHz": 2.8}}}, "structure": {"cell": {"a": 7.209, "b": 7.146, "c": 7.088, "beta": 119.27}, "sites": [["Rh", "4a", 0, 0, 0], ["S", "4e", 0, 0.3877, 0.25], ["O", "4e", 0, 0.9096, 0.25], ["O", "8f", 0.0145, 0.2744, 0.4311], ["O", "8f", 0.181, 0.4798, 0.8318]], "relaxed_in": "r²SCAN", "starting_structure": "a calculated one from the Alexandria database"}, "ground_state": {"method": "r²SCAN", "program": "dft", "energy_above_hull_meV_per_atom": 78, "magnetic_order": "ferromagnetic", "kind_of_order_is_decided_in_this_method": false}, "notes_on_the_results": {"notes": ["At O1, a coarser mesh of k-points changes the gradient by 17%.", "By Löwdin's projections, O1's p orbital along the axis of Vzz holds 1.70 electrons, and the two across it 1.51 each on average; O2's p orbital along the axis of Vzz holds 1.42 electrons, and the two across it 1.77 each on average; O3's p orbital along the axis of Vzz holds 1.41 electrons, and the two across it 1.76 each on average. These counts move charge from anions to cations, so they compare only between sites with like neighbours, and to about 0.03 electron. In our tests such counts followed large changes of a gradient, but not always those of about 10%.", "At Rh and S, a coarser mesh of k-points may change the gradient by up to a quarter, or by 0.04 × 10²¹ V/m² where it is small.", "Where the asymmetry is near 1, Vzz's sign and axis say little.", "The remaining notes are on the crystal's structure and ground state.", "The magnetic order is undecided, since a rougher run with opposed spins, which are slight within the atomic spheres, ended near or below parallel spins and wasn't followed up."]}, "run_times": {"this_property": ["r²SCAN single point with electric field gradients, 2 runs (14 atoms, spin-polarised): 35 s (576 k-points) and 81 s (1,215 k-points) on 16 vCPUs (AMD EPYC).", "r²SCAN single point (14 atoms, 576 k-points, spin-polarised): 50 s on 16 vCPUs (AMD EPYC).", "Together these used 44 vCPU-minutes."]}}